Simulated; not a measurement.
{"formula": "Sr2CoGa3", "space_group": "P6_3/mmc", "property": "magnetic moments under pressure", "method": {"name": "r²SCAN, from cells of slightly less and more volume with the shape and atoms relaxed, at 0 K", "program": "dft", "known_error": "In our tests of r²SCAN on three strongly magnetic metals, the net moment's fall with pressure was within 12% of the measured one in two of them, but three times too small in YFe₂, and in 29 crystals whose d ln m/d ln V was 1 or more, another meta-GGA found no magnetic order in half, and typically differed by a factor of two in the rest."}, "notes": ["The remaining notes are on the crystal's structure and ground state.", "r²SCAN puts the magnetic metals Cr, Fe and Co too low in energy beside many of their compounds, so one that has been made can seem unstable, most of all where that element is among its competing phases.", "r²SCAN can give a metal moments that are too large, or that the real one lacks, and can choose the wrong order."], "caution": "Some of these results are doubtful; see the notes after them.", "values": {"log_moment_slope_with_log_volume": 0.95, "hydrostatic_bulk_modulus_GPa": 41.5}, "structure": {"cell": {"a": 5.957, "c": 8.499}, "sites": [["Sr", "4f", "1/3", "2/3", 0.05], ["Co", "2a", 0, 0, 0], ["Ga", "6h", 0.8521, 0.7042, 0.25]], "relaxed_in": "r²SCAN", "starting_structure": "a calculated one from the Alexandria database"}, "ground_state": {"method": "r²SCAN", "program": "dft", "energy_above_hull_meV_per_atom": 176, "magnetic_order": "antiferromagnetic"}, "notes_on_the_results": {"notes": ["With 2% less and more volume (steps of 0.02 in ln V), and the shape and atoms relaxed, in the same magnetic order, the pressure changes by +0.88 and −0.79 GPa, which is a bulk modulus of 41.5 GPa. Each 1% of volume changes a by 0.44% and c by 0.13%.", "The integral of the spin density's size, which is 0.34 μB per atom, changes by −1.98% when squeezed and by +1.83% when stretched, so d ln m/d ln V is 0.95.", "Its elastic constants didn't settle whether the structure is mechanically stable, and these results are for it with its symmetry kept."]}, "run_times": {"this_property": ["r²SCAN relaxation in a fixed cell, 8 runs (24 atoms, 168 k-points, spin-polarised): from 57 s (4 steps) to 3.5 min (3 steps) on 16 vCPUs, summing to 16 min."]}}